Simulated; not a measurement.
{"formula": "Cs4Y3UTe8", "space_group": "R-3m", "property": "orbital make-up of the electronic states", "method": {"name": "r²SCAN+rVV10, with Löwdin's projections of the states", "program": "our DFT code", "known_error": "In our tests on 61 crystals, our DFT code and VASP agreed within 0.05 eV on a centre and 1 point on a share nine times in ten, but another choice of orbitals often changes a share by 10 to 60% of itself, and typically moves a centre by 0.1 eV, or by 0.3 for an early metal's d and 0.7 for a metal's p."}, "notes": ["Our DFT code projects the states on free atoms' orbitals, made orthogonal by Löwdin's method, and our own script averages over energy, so counts and shares are approximate.", "A shell's centre is the mean energy of the middle 80% of its filled states, over all its element's atoms, and its marks are the means around their 10% and 90% points. Its count includes its share of the bonds, so a formally empty shell has one too.", "Energies are from the valence-band top, and states are counted down to −12 eV, or −17 for Cs 5p, Y 4d, U 6d, Te 5s and Te 5p. A shell may have gaps between its marks, so its centre is a mean and needn't be a level. Weight in a distant band can pull a mark far out, and the centre too.", "In reality the 5f states of U are much changed by spin–orbit coupling and by correlation, which are left out, so their figures are only a rough guide.", "The shares of the highest filled and the lowest empty state are means over any states that are degenerate with them. Those within 0.3 eV can differ, since a flatter band nearby can outweigh that state.", "The rest of the states lies in shells that aren't named, such as most elements' outer s, or in no orbital, as between the atoms. Most metals' empty p shells aren't projected on, so their neighbours' counts and shares take in part of that weight.", "The empty d shell of Cs isn't projected on, so the other atoms' shares take in part of that weight.", "The d shells of Y and U are wide enough to take in part of the neighbours' states, so their weight in the filled states can be too high.", "These states are calculated without spin–orbit coupling, which would split Cs 5p and Te 5p.", "The remaining notes are on the crystal's structure and ground state.", "A partly filled 5f shell has several states in r²SCAN, and a calculation can end in one that is up to 0.1 eV per atom above the lowest, with another gap and another ranking of the magnetic orders.", "The ground state's moments on uranium are the spins alone, without the orbital moments that spin–orbit coupling brings. The real moments on uranium, and their order, may be quite different, or they may vanish.", "The ground state's two gaps alone don't show whether spin–orbit coupling has inverted the bands.", "With spin–orbit coupling a gap in r²SCAN+rVV10 is usually too narrow, unless the bands are inverted, so it needn't be nearer the real one than the gap without.", "r²SCAN+rVV10 can choose the wrong magnetic order, or give one to a crystal that really has none."], "caution": "The crystal's structure or ground state is in some doubt; see the notes after the results.", "values": {"filled_shells": {"Cs 5p": {"electrons_per_atom": 6.0, "centre_eV": -9.89, "lower_mark_eV": -10.4, "upper_mark_eV": -9.7}, "Y 4d": {"electrons_per_atom": 1.8, "centre_eV": null, "lower_mark_eV": null, "upper_mark_eV": -2.3}, "U 6d": {"electrons_per_atom": 2.0, "centre_eV": null, "lower_mark_eV": null, "upper_mark_eV": -2.4}, "U 5f": {"electrons_per_atom": 3.2, "centre_eV": -0.14, "lower_mark_eV": -1.4, "upper_mark_eV": -0.1}, "Te 5s": {"electrons_per_atom": 1.7, "centre_eV": -11.34, "lower_mark_eV": -11.7, "upper_mark_eV": -10.3}, "Te 5p": {"electrons_per_atom": 4.8, "centre_eV": -2.8, "lower_mark_eV": -3.9, "upper_mark_eV": -1.9}}, "shares_within_0.3_eV_of_the_valence_band_top_percent": {"U 5f": 94, "Te 5p": 3, "Y 4d": 2, "the rest": 1}, "shares_within_0.3_eV_of_the_conduction_band_bottom_percent": {"Y 4d": 52, "U 6d": 17, "Te 5p": 6, "U 5f": 1, "the rest": 23}, "shares_of_the_highest_filled_state_percent": {"U 5f": 93, "Te 5p": 7}, "shares_of_the_lowest_empty_state_percent": {"Y 4d": 46, "U 6d": 24, "Te 5p": 4, "the rest": 25}, "other_spins_edge_below_the_valence_band_top_eV": 1.3, "other_spins_edge_above_the_conduction_band_bottom_eV": 0.09, "top_and_bottom_have_opposite_spins": false}, "structure": {"cell": {"a": 9.077, "c": 26.589}, "sites": [["Cs", "3a", 0, 0, 0], ["Cs", "9e", 0.5, 0, 0], ["Y", "9d", 0.5, 0, 0.5], ["U", "3b", 0, 0, 0.5], ["Te", "6c", 0, 0, 0.2303], ["Te", "18h", 0.1634, 0.8366, 0.1022]], "relaxed_in": "r²SCAN+rVV10", "starting_structure": "a calculated one from the Alexandria database"}, "ground_state": {"method": "r²SCAN+rVV10", "program": "our DFT code", "energy_above_hull_meV_per_atom": 0, "magnetic_order": "ferromagnetic", "kind_of_order_is_decided_in_this_method": false}, "notes_on_the_results": {"notes": ["Part of Y 4d lies far down, among the s bands, which pull its lower mark down to −9.6 eV, and can pull its centre too, which comes out at −3.44 eV, so neither is given as a value.", "Part of U 6d lies far down, among the s bands, which pull its lower mark down to −11.3 eV, and can pull its centre too, which comes out at −3.97 eV, so neither is given as a value.", "The highest energy at which Cs 5p holds most of the states is −9.46 eV, and the next band begins 4.95 eV above that.", "The remaining notes are on the crystal's structure and ground state.", "The magnetic order is undecided, since the lowest states are too close to rank with confidence. The spins lie 9.1 Å or more apart and hardly couple, so they would be paramagnetic at all but the lowest temperatures.", "The gap depends on the order: in r²SCAN+rVV10 and on the same k-points, another state, with opposed spins and no net moment, has a gap that is 0.05 eV wider.", "In r²SCAN+rVV10, a gap as narrow as this crystal's is often half the real one, or less."]}, "run_times": {"this_property": ["Our DFT code, r²SCAN+rVV10 single point with density of states (16 atoms, 4×4×4 k-mesh, 8×8×8 k-mesh for the density of states, spin-polarised): 74 s on 16 vCPUs (AMD EPYC)."]}}